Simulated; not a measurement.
{"formula": "Ba8Pd3Au2", "space_group": "Cmmm", "property": "plasma frequency and Fermi velocity", "method": {"name": "r²SCAN", "program": "The DFT code and BoltzTraP2 26.3.1", "known_error": "In our tests on 28 metals, its plasma frequencies missed the measured ones by 13% in the median and were mostly too high, most of all in the magnets Fe and FeSn, at 1.7 and 2.6 times the measured."}, "notes": ["BoltzTraP2 interpolated the bands from 1343 irreducible k-points. The sums over the Fermi surface are at 300 K, without spin–orbit coupling. The plasma frequency is Drude's, unscreened. All electrons are taken to have one mean free path λ, which isn't calculated. Correlations that make electrons heavier are left out."], "values": {"plasma_frequency_eV": 2.26, "rms_fermi_velocity_1e5_m_per_s": 3.31, "resistivity_times_mean_free_path_1e-16_ohm_m2": 35.2, "lowest_plasma_frequency_eV": 2.13, "highest_plasma_frequency_eV": 2.33, "resistivity_times_mean_free_path_along_best_axis_1e-16_ohm_m2": 33.4, "resistivity_times_mean_free_path_along_worst_axis_1e-16_ohm_m2": 37.6}, "structure": {"cell": {"a": 11.084, "b": 15.725, "c": 5.535}, "sites": [["Ba", "4i", 0, 0.1222, 0], ["Ba", "4i", 0, 0.3816, 0], ["Ba", "8q", 0.2444, 0.3796, 0.5], ["Pd", "2c", 0.5, 0, 0.5], ["Pd", "4g", 0.2447, 0, 0], ["Au", "4j", 0, 0.2468, 0.5]], "relaxed_in": "r²SCAN", "starting_structure": "a calculated one from the Alexandria database"}, "ground_state": {"method": "r²SCAN", "program": "dft", "energy_above_hull_meV_per_atom": 34, "magnetic_order": "none"}, "notes_on_the_results": {"notes": ["The plasma frequency is 2.33 eV along b, 2.30 along c and 2.13 along a, with a root mean square of 2.26. On their own k-mesh, these sums have 0.66 states per eV and atom at the Fermi level.", "The resistivity times λ is 33.4 × 10⁻¹⁶ Ω m² along c, 35.0 along b and 37.6 along a, with a harmonic mean of 35.2."]}, "run_times": {"this_property": ["r²SCAN single point with band energies, 10 runs (13 atoms, 96 k-points): from 12 s (bands at 33 k-points) to 64 s (bands at 671 k-points) on 16 vCPUs, summing to 7.0 min.", "BoltzTraP2, band interpolation and Boltzmann transport, 5 runs (13 atoms): from 2 s (9 bands, 198 irreducible k-points) to 9 s (9 bands, 1,343 irreducible k-points) on 4 vCPUs (AMD EPYC), summing to 21 s.", "Together these used 1.9 vCPU-hours."]}}